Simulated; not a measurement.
{"formula": "Nb2MnGa3", "space_group": "R-3m", "property": "magnetocrystalline anisotropy and orbital moments", "method": {"name": "r²SCAN with spin–orbit coupling, in the projected form, by second variation, summed by tetrahedra", "program": "dft", "known_error": "On 20 ferromagnetic metals in our tests, given their measured structures and orders, it had the measured easy direction for 16 and the anisotropy constant within a factor of two for 10, but another order can reverse its sign. r²SCAN has no unique form for spins that can tilt. On 60 random magnets with small cells, in the DFT code but with smearing, older PAW data and coarser k-meshes, the spin–orbit part in its multicollinear form, which we trust less, differed from the projected form's by a median of 21%, and had the other sign for 6. In the projected form, second variation came within 10% of self-consistent runs for 56 of the 58 of those that had both."}, "notes": ["The anisotropy is for 0 K, and includes the dipolar energy. We haven't tested the orbital moments against measurements.", "The remaining notes are on the crystal's structure and ground state.", "r²SCAN can give a metal moments that are too large, or that the real one lacks, and can choose the wrong order."], "values": {"anisotropy_constant_MJ_per_m3": 0.26, "anisotropy_energy_meV_per_magnetic_atom": 0.15, "easy_axis": "a", "hard_axis": "[1 2 −4]", "direction_is_clear_of_the_k_point_error": true, "orbital_moments_μB": {"spins along a": {"Nb": -0.002, "Mn": 0.026}, "spins along [0.50 1 0.07]": {"Nb": -0.004, "Mn": 0.023}}}, "structure": {"cell": {"a": 5.094, "c": 12.193}, "sites": [["Nb", "6c", 0, 0, 0.3754], ["Mn", "3a", 0, 0, 0], ["Ga", "9d", 0.5, 0, 0.5]], "relaxed_in": "r²SCAN", "starting_structure": "a calculated one from the Alexandria database"}, "ground_state": {"method": "r²SCAN", "program": "dft", "energy_above_hull_meV_per_atom": 13, "magnetic_order": "antiferromagnetic"}, "notes_on_the_results": {"notes": ["In the calculated order, spins are opposed in 1/6 of the Mn–Mn pairs at 5.02 Å and in 1/3 at 5.09 Å. The real crystal's pattern can be another.", "Spin–orbit coupling is added to the collinear state by second variation. In r²SCAN the spin moments within atomic spheres are Nb ±0.07, Mn ±3.19 μB.", "The easiest direction is a. Spins along [0.50 1 0.07] cost 0.149 meV per magnetic atom more, and along [1 2 −4], the hardest, 0.515. The barrier between the first two is K = 0.261 MJ/m³, to within about 0.036 from the k-points and how they are summed. The order has less symmetry than the crystal, and this is for the domain whose spins are reversed by the shortest step along [0.20 1 −0.20] and kept by that along [1 0.20 0.20].", "In meV per magnetic atom, the energy along [0.50 1 0.07] less that along a is made of +0.108 from spin–orbit coupling in second variation with smearing, +0.016 from removing the smearing and +0.025 from the dipolar fields between the atoms (without a sample's shape). Half the change in each element's spin–orbit energy is Nb +0.079, Mn +0.014, Ga +0.012. That splits what two elements cause together equally between them, and would add up to the first part if second order were exact.", "Orbital moments are means over a site's atoms, projected on orthogonalised (Löwdin) atomic orbitals, in second variation, and positive where parallel to the atom's spin.", "The dipolar part is summed over the spin density of the run without spin–orbit coupling. It leaves out each atom's field on itself, taking an atom to be all the points that lie nearest to it. With touching spheres as the atoms, it would be +0.026 meV per magnetic atom, in place of +0.025.", "In its projected form, r²SCAN sees the spin density only along the direction that is being tested, so a tilt of the spins away from that direction has no exchange field.", "The finest k-mesh has 960 points. The directions' energies are summed on it by tetrahedra, which have no smearing but converge more slowly with the k-mesh. The density, the spin and orbital moments and the elements' shares have a Gaussian smearing of 0.1 eV. The PAW data and the cutoff, of 528 eV, are the defaults of the DFT code."]}, "run_times": {"this_property": ["r²SCAN single point (24 atoms, 120 k-points, spin-polarised): 24 s on 16 vCPUs (Intel Xeon).", "NumPy and SciPy, dipolar sum over the spin density: 7 s on 16 vCPUs (Intel Xeon).", "r²SCAN single point with force-theorem magnetic anisotropy, continued from the converged state, 2 runs (24 atoms, 120 k-points, spin-polarised): 2.1 min and 8.1 min (960-point k-mesh for the non-self-consistent bands) on 16 vCPUs (Intel Xeon).", "Together these used 2.9 vCPU-hours."]}}